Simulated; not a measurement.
{"material": "Pm-3m BaZrO₃(110) on Fm-3m Ni(110)", "what": "A dielectric film's permittivity, and the inverse capacitance of its ideal interface, calculated in r²SCAN+rVV10", "check_against_measurements": "The interface capacitance from this method failed its check against measurements, so it is only an ideal, abrupt interface's and shouldn't be taken for a real device's. On six measured capacitors it did worse than guessing, being about 60 m²/F too low for two of amorphous Al₂O₃, for which sapphire stood in, and from 7 too low to 9 too high for the others. The permittivities were far better than guessing, but also missed the bars that were set beforehand: the static one through a few crystals with soft modes, and the electronic one narrowly.", "cell": {"method": "Both lattices are from r²SCAN+rVV10 in VASP, and the electrode is strained to fit the film. This is the pair's smallest fit, whose faces needn't be those that would grow. The learned potential PET-MAD, with D3's dispersion, relaxed 32 placings and chose the endings and how the two lie. The potential has no spin, so it held the electrode rigid, with stand-ins for any Fe or Co. r²SCAN+rVV10 in our DFT code then relaxed the stack to 0.01 eV/Å, within any symmetry that it nearly had, and with the electrode's last 3 Å held where that potential left it. In DFT the electrode started as a ferromagnet. It wasn't searched for unstable modes, and nothing tests whether the two would react.", "film": {"bulk_lattice_lengths_A": [4.195, 4.195, 4.195], "atoms": 40, "thickness_between_outer_atoms_A": 22.7, "plane_at_the_interface_before_relaxing": "1 O"}, "electrode": {"bulk_lattice_lengths_A": [3.469, 3.469, 3.469], "atoms": 24, "thickness_between_outer_atoms_A": 8.8, "plane_at_the_interface_before_relaxing": "3 Ni", "strain_in_the_plane": "−1.3% and −1.3%"}, "shortest_distance_across": "1.89 Å, from the electrode's Ni to the film's O"}, "definitions": "The permittivity is along the film's normal. For a film of thickness t, 1/C per area is t/(ε ε₀) plus this one interface's inverse capacitance, and a capacitor's other interface adds its own. t counts from where the film would begin if all its atoms had the density of its middle, and each Å by which that plane is moved into the film adds 11.29/ε m²/F. A negative value only means that the film acts thinner than t. The added oxide thickness is the same quantity in Å of SiO₂. The electrode's imperfect screening is included. A small part of that, the Fermi level's rise within its bands, was worked out from its levels outside the program. Here t counts from 0.72 Å above the electrode's highest atom. Our DFT code's own output counts t from the input's dielectric_boundary, midway between the two sides, and lacks that small part, so it prints another value.", "with_relaxed_ions": {"method": "r²SCAN+rVV10, on 6×5 k-points with 0.15 eV of Gaussian smearing. A charged sheet over the film draws in 3×10¹² electrons per cm², and the values come from a straight line through the potential's change in the film. The ions relax in its field, at 0 K, with the film free along its normal and in shear but clamped in its plane. Constant forces cancel those that the first relaxation left.", "program": "Our DFT code (PAW, 500 eV)", "known_error": "The permittivity was a median of 4% from measurements at room temperature, on 39 crystals, but four of the five measured above 30 came out 18 to 110% too high. The inverse capacitance failed its check, and in trials on about 40 stacks a thicker film, a tighter relaxation or an electrode's finer k-mesh moved it by up to 0.8 m²/F, but for one that then fell into another structure. Along one direction, this crystal's permittivity was 37% too high in a stack and 42% in the bulk.", "warnings": ["Some of these results are doubtful; see the notes after them."], "moment_of_the_cell_bohr_magnetons": 18.2, "errors_from_the_lines_bend_and_any_leak_alone": {"permittivity": 0.6, "inverse_capacitance_m2_per_F": 0.04}, "static_permittivity": 48.7, "inverse_interface_capacitance_m2_per_F": 0.1, "added_oxide_thickness_A": 0.0, "notes_on_the_results": {"warnings": ["The gate stack's results may be inaccurate because the permittivity varies by 1.3% near the middle of the film. Use a thicker film of one material.", "So high a permittivity rests on a soft mode, and is very sensitive to the lattice and the temperature."]}}, "with_frozen_ions": {"method": "r²SCAN+rVV10, on 6×5 k-points with 0.15 eV of Gaussian smearing. A charged sheet over the film draws in 3×10¹² electrons per cm², and the values come from a straight line through the potential's change in the film. The ions are frozen.", "program": "Our DFT code (PAW, 500 eV)", "known_error": "The permittivity was 5% too high on average, against 36 measured crystals. This inverse capacitance wasn't compared with measurements. A k-mesh twice as fine moved it by up to 0.3 m²/F on ten electrodes. VASP repeated it within 0.5 on five of the six stacks that had a value in both codes.", "moment_of_the_cell_bohr_magnetons": 18.2, "errors_from_the_lines_bend_and_any_leak_alone": {"permittivity": 0.02, "inverse_capacitance_m2_per_F": 0.1}, "electronic_permittivity": 4.51, "inverse_interface_capacitance_m2_per_F": -1.7, "added_oxide_thickness_A": -0.6}, "bulk_crystal": {"method": "The dielectric response of the film's bulk crystal in r²SCAN+rVV10, along the film's normal, at 0 K and in a fixed cell", "program": "our DFT code", "known_error": "Against measurements, the electronic value was 5% too high on average (41 crystals). The static one was a median of 5% off (43), but up to 60% too high where a mode is soft, and over three times too high in rutile.", "pressure_at_this_lattice_GPa": -0.2, "static_permittivity": 50.1, "electronic_permittivity": 4.51}, "structure": {"about": "As relaxed above. The first 40 atoms are the film's.", "cell_in_the_plane_A": [[4.195, 0.0], [0.0, 5.932]], "symbols": "O Ba Zr O O O Ba Zr O O O Ba Zr O O O Ba Zr O O O Ba Zr O O O Ba Zr O O O Ba Zr O O O Ba Zr O O Ni Ni Ni Ni Ni Ni Ni Ni Ni Ni Ni Ni Ni Ni Ni Ni Ni Ni Ni Ni Ni Ni Ni Ni", "positions_A": "1.98 1.75 38.76; -0.12 2.97 37.81; 1.98 0.17 37.67; -0.12 5.73 37.80; 1.98 4.23 36.42; 1.98 1.22 36.01; -0.12 -0.03 34.72; 1.98 2.97 34.78; -0.12 2.90 34.78; 1.98 1.53 33.19; 1.98 4.48 33.36; -0.12 2.94 31.81; 1.98 -0.01 31.80; -0.12 -0.05 31.81; 1.98 4.37 30.37; 1.98 1.40 30.26; -0.12 -0.03 28.83; 1.98 2.94 28.84; -0.12 2.93 28.84; 1.98 1.49 27.32; 1.98 4.45 27.39; -0.12 2.94 25.87; 1.98 -0.03 25.87; -0.12 -0.03 25.87; 1.98 4.38 24.43; 1.98 1.42 24.35; -0.11 -0.03 22.91; 1.98 2.94 22.91; -0.11 2.93 22.90; 1.98 1.50 21.37; 1.98 4.49 21.50; -0.12 2.92 19.94; 1.99 5.90 19.95; 4.08 -0.03 19.96; 1.99 4.25 18.61; 1.98 1.41 18.37; -0.09 0.01 17.15; 1.98 3.03 16.90; 4.07 2.79 16.84; 1.99 4.90 16.06; 3.18 4.32 6.00; 3.88 2.34 7.24; 3.18 4.32 8.49; 1.09 4.32 9.71; 3.18 4.31 10.94; 1.09 4.31 12.16; 3.21 4.31 13.38; 1.11 4.32 14.49; 0.38 0.36 6.00; 1.08 4.32 7.24; 0.38 0.36 8.49; 2.48 0.36 9.73; 0.38 0.37 10.96; 2.47 0.37 12.20; 0.33 0.39 13.44; 2.40 0.35 14.65; 1.78 2.34 6.00; 2.48 0.36 7.24; 1.78 2.34 8.49; 3.89 2.34 9.74; 1.79 2.33 10.97; 3.89 2.34 12.26; 1.82 2.32 13.50; 3.93 2.35 14.79"}, "run_times": ["structure search with the learned potential PET-MAD and D3 (64 atoms): 132 s on 16 vCPUs (AMD EPYC).", "r²SCAN+rVV10 relaxation of the stack in our DFT code (64 atoms): 984 s on 16 vCPUs (AMD EPYC).", "r²SCAN+rVV10 gating of the stack with frozen ions in our DFT code (64 atoms): 1,425 s on 16 vCPUs (AMD EPYC).", "r²SCAN+rVV10 gating of the stack with relaxed ions in our DFT code (64 atoms): 1,757 s on 32 vCPUs (AMD EPYC).", "r²SCAN+rVV10 dielectric response of the bulk crystal in our DFT code (5 atoms): 16 s on 16 vCPUs (AMD EPYC)."]}